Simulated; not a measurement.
{"formula": "Ru2Si3", "space_group": "Pbcn", "property": "point defect", "of": {"defect": "Sb on Si's site", "site": ["Si", "8d", 0.1328, 0.3972, 0.3964]}, "method": {"name": "HSE06 supercell at one k-point, with the atoms relaxed from where r²SCAN left them after a search in PBEsol, and corrected for its size, with r²SCAN's changes of energy in a larger supercell of 160 atoms", "program": "VASP 6.6.1, with our DFT code for the band gap and the permittivities, our DFT code for the step to the valence-band top and the gap's change on relaxing, and pydefect 0.10.1 for the correction", "known_error": "Twenty donors' levels were 0.13 eV from measured ones on average, but the eight deeper than 0.1 eV were 0.3 off and the worst 1.2; those tests had no larger supercell and no relaxation in the hybrid. Any check of this hybrid's levels against measurement, here or in the notes, used r²SCAN's step from the supercell's highest filled level to the valence-band top. None was repeated with the hybrid's own step, which is used here. That step is calculated in our DFT code, and is taken to be the same in VASP."}, "notes": ["Only the nearest neighbours are listed, so longer bonds may be left out. An element's sites are numbered in the order in which the structure lists them.", "The remaining notes are on the crystal's structure and ground state.", "In an intermetallic compound, boride, carbide or silicide of a transition metal, the gap in r²SCAN can be too wide as well as too narrow."], "caution": "Some of these results are doubtful; see the notes after them.", "structure": {"cell": {"a": 11.084, "b": 8.946, "c": 5.536}, "sites": [["Ru", "4c", 0, 0.0399, 0.25], ["Ru", "4c", 0, 0.5761, 0.25], ["Ru", "8d", 0.2456, 0.1877, 0.2372], ["Si", "8d", 0.0739, 0.2062, 0.9428], ["Si", "8d", 0.1328, 0.3972, 0.3964], ["Si", "8d", 0.1792, 0.0631, 0.5869]], "relaxed_in": "r²SCAN", "starting_structure": "a calculated one from the Materials Project"}, "values": {"host_band_gap_eV": 1.08, "stable_charges": [1, 0], "further_charges_may_be_stable": true, "transition_levels": [{"charges": "+1/0", "above_valence_band_eV": 0.95, "below_conduction_band_eV": 0.13}]}, "ground_state": {"method": "r²SCAN", "program": "our DFT code", "energy_above_hull_meV_per_atom": 0, "magnetic_order": "none"}, "notes_on_the_results": {"notes": ["Charges from +1 to −1 were calculated, in a supercell of 80 atoms whose images lie 10.5 Å apart. There, at one mean-value k-point, away from Γ, VASP relaxed 48 defect structures with PBEsol, and then, with r²SCAN, the best at each charge that the defect held. A relaxation stops, often at its first step in the second functional, once it is predicted to gain under 4 meV more in the first or 8 meV in the second, and that gain is counted. One that runs out of steps may have up to 50 meV left. The size correction (after Kumagai and Oba) uses a static permittivity of 45 to 81 by axis. Each of three sites of Si had its own search through the charges. The numbers here are for the site Si2, on which the defect costs least in r²SCAN, to within 0.05 eV, at a charge of +1.", "VASP then relaxed the perfect cell and three of the defect's structures in HSE06, on the same lattice. The perfect cell's atoms moved by up to 0.02 Å, which gained 0.05 eV, and the defect's structures were given the same moves beforehand. The valence-band top is the perfect cell's highest level, moved by HSE06's own step from its k-point to the true top. The gap of 1.08 eV is HSE06's by our DFT code on r²SCAN's structure, less the 0.01 eV by which relaxing narrowed it in the crystal's own cell. The step from the perfect cell's highest filled level to the valence-band top is 0.55 eV, by two HSE06 runs in our DFT code: the relaxed perfect supercell at its one k-point, and the crystal's own cell on a k-mesh, with its atoms given that part of the supercell's moves which keeps the crystal's symmetry. Having only one k-point shifts that level, usually downwards through the exact exchange, and counting the step from it cancels that error.", "A charge of −1 isn't counted, since its last carriers may belong to the host, and stay near the defect only in so small a cell. But it may be a real state of the defect.", "With r²SCAN, VASP also relaxed the states that are stable or nearly so in a larger supercell, of 160 atoms whose images lie 14.2 Å apart, and corrected them likewise. That changed their energies by +0.01 eV at +1, −0.07 eV at 0 and 0.00 eV at −1. HSE06 wasn't run in that cell, and its energies at those charges are given the same changes.", "As the Fermi level rises through the gap, the defect's charge seems to go from +1 to 0, then −1. (+1/0) lies 0.95 eV above the valence-band top and 0.13 eV below the conduction-band bottom. (0/−1) isn't settled, and came out 0.97 eV above the valence-band top and 0.11 eV below the conduction-band bottom.", "Counting from the valence-band top, the study from r²SCAN's energies, in HSE06's gap of 1.09 eV on r²SCAN's structure, has (+1/0) shallow, under 0.01 eV from the conduction-band bottom by a hydrogen-like model.", "At a charge of +1, it has 4 Ru at 2.42 to 2.56 Å and 2 Si at 2.81 to 2.88 Å, where Si had 4 Ru at 2.32 to 2.45 Å and 2 Si at 2.74 to 2.79 Å. At a charge of 0, with one unpaired electron and 46% of the atoms' spin on two Ru, it has 4 Ru at 2.45 to 2.59 Å and 2 Si at 2.77 to 2.89 Å, where Si had 4 Ru at 2.32 to 2.45 Å and 2 Si at 2.74 to 2.79 Å. At a charge of −1, it has 4 Ru at 2.47 to 2.62 Å and 2 Si at 2.79 to 3.00 Å, where Si had 4 Ru at 2.32 to 2.45 Å and 3 Si at 2.74 to 2.96 Å (of which 1 Si is now 3.05 Å away), and lies 0.3 Å off the site.", "The defect's own relaxation in HSE06 gained 0.01 eV at +1, 0.02 eV at 0 and 0.01 eV at −1.", "At a charge of −1 the extra electrons spread widely from each of the search's usual starting structures that settled in PBEsol, whose conduction band lies too low. So four distorted starting structures were relaxed again at a k-point where that band lies 0.16 eV higher. The lowest structure that kept those electrons localised gave no such state back at the usual k-point, with its atoms held. A DX centre isn't ruled out.", "The levels on the other sites are only for information, and are from r²SCAN's energies in the first supercell, counted from HSE06's valence-band top. On Si1 it costs 0.23 eV more in mid-gap, and has (+1/0) shallow, under 0.01 eV from the conduction-band bottom by a hydrogen-like model. On Si3 it costs 0.35 eV more in mid-gap, and has (+1/0) shallow, under 0.01 eV from the conduction-band bottom by a hydrogen-like model.", "The remaining notes are on the crystal's structure and ground state.", "Learned potentials relaxed some other structures of this formula and put them higher, and DFT didn't calculate them, so one may still be lower."]}, "run_times": {"this_property": ["Our DFT code, r²SCAN single point (40 atoms, 16 k-points): 28 s on 4 vCPUs (AMD EPYC).", "Our DFT code, HSE06 single point with band energies (40 atoms, 45 k-points, bands at 4 k-points): 5.8 min on 32 vCPUs (AMD EPYC).", "Our DFT code, r²SCAN single point with band energies (40 atoms, 32 k-points, bands at 4 k-points): 14 s on 16 vCPUs (AMD EPYC).", "Our DFT code, r²SCAN DFPT Γ-point phonons, permittivity and Born charges with their ground state (40 atoms, 90 k-points, further k-points of its own for the field's response): 9.1 min on 16 vCPUs (AMD EPYC).", "pydefect, finite-size charge corrections, 53 runs: 2 to 3 s each on 4 vCPUs, summing to 2.0 min.", "Our DFT code, HSE06 single point of the perfect supercell for the step to the valence-band top (80 atoms, 1 k-point): 20 s on 16 vCPUs (Intel Xeon).", "Our DFT code, HSE06 single point with band edges, on the relaxed atoms, for the step to the valence-band top (40 atoms, 45 k-points): 38 s on 16 vCPUs (Intel Xeon).", "Our DFT code, HSE06 single point with band edges for the step to the valence-band top (40 atoms, 45 k-points): 82 s on 16 vCPUs (Intel Xeon).", "Its runs, timed or not, include those on the perfect crystal, and the semilocal search for the defect's structures."]}}